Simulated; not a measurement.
{"formula": "CsClF6", "space_group": "R-3m", "property": "relaxed structure and formation energy", "method": {"name": "r²SCAN", "program": "dft", "known_error": "On oxides and halides in our tests, it missed measured formation enthalpies by 0.07 eV per atom and volumes by 1% on average. Its competing phases and elements may have used any of our builds. Put on one zero, their energies agreed within 0.13 meV per atom in nine of ten, but about one magnetic run in fifty ended in another state."}, "notes": ["A learned potential took the relaxation's first steps, and DFT finished it. No distortion of lower symmetry was looked for, except any that an order of spins or orbitals brings, so the crystal may be unstable against one.", "The hull is built from a list of measured and predicted phases of these elements, in the same method. Most of those were relaxed by a learned potential and then loosely by DFT, which in a few left the potential's cell as it was.", "The formation energy is relative to bcc Cs, Cl₂ molecules and F₂ molecules.", "The gap of a halide in r²SCAN is typically 25 to 35% too narrow, by our tests."], "values": {"formation_energy_eV_per_atom": -1.291, "energy_above_hull_meV_per_atom": 0, "cohesive_energy_eV_per_atom": 2.2, "band_gap_eV": 3.5, "gap_is_direct": false, "least_direct_gap_eV": 3.63, "density_g_per_cm3": 3.27, "volume_Å3_per_atom": 17.91, "magnetic_order": "none", "dimensions_of_bonding": 3, "is_polar": false, "nearest_neighbours_Å": {"Cl–F": 1.8, "Cs–F": 3.23}, "neighbours": {"Cs": "12 F at 3.23 Å", "Cl": "6 F at 1.80 Å", "F": "1 Cl at 1.80 Å and 2 Cs at 3.23 Å"}, "lowest_mixture_of_other_formulas": [{"formula": "ClF5", "space_group": "Cmc2_1", "share_of_atoms": 0.5, "formation_energy_eV_per_atom": -0.665, "structure_is_from": "the Materials Project"}, {"formula": "CsF2", "space_group": "I4/mmm", "share_of_atoms": 0.25, "formation_energy_eV_per_atom": -2.049, "structure_is_from": "Alexandria"}, {"formula": "CsClF4", "space_group": "C2/c", "share_of_atoms": 0.25, "formation_energy_eV_per_atom": -1.559, "structure_is_from": "Alexandria"}], "energy_above_that_mixture_meV_per_atom": -56}, "structure": {"cell": {"a": 5.722, "c": 15.165}, "sites": [["Cs", "3a", 0, 0, 0], ["Cl", "3b", 0, 0, 0.5], ["F", "18h", 0.1483, 0.8517, 0.4319]], "relaxed_in": "r²SCAN", "before_relaxation": {"source": "a calculated one from the Alexandria database", "space_group": "R-3m", "cell": {"a": 5.783, "c": 15.503}, "sites": [["Cs", "3a", 0, 0, 0], ["Cl", "3b", 0, 0, 0.5], ["F", "18h", 0.1483, 0.8517, 0.4326]]}}, "notes_on_the_results": {"notes": ["Another structure of this formula, one built by analogy with a form of CsBrF₆, in space group R-3, is level with the crystal, and its volume is about 4% smaller.", "No moments survive from a start with parallel spins.", "The band gap is indirect, from a point near k = (0.33, 0.38, 0.24) to the zone-boundary point k = (0, 0, 1.5). The least direct gap lies at the zone-boundary point k = (0.5, 0, 0.5). Here k is in the reciprocal axes of the conventional cell."]}, "run_times": {"relaxation_and_ground_state": ["The learned potential PET-MAD, first guess at the structure, which DFT may not use (8 atoms): 12 s on 4 vCPUs (AMD EPYC).", "r²SCAN single point, 2 runs (8 atoms): 6 s (4×4×4 k-mesh, spin-polarised) and 12 s (320 k-points) on 4 vCPUs (Intel Xeon).", "r²SCAN relaxation (8 atoms, 4×4×4 k-mesh, 5 steps): 7 s on 4 vCPUs (Intel Xeon).", "r²SCAN single point with band energies, 2 runs (8 atoms, 4×4×4 k-mesh): 6 s (bands at 62 k-points) and 6 s (bands at 42 k-points) on 4 vCPUs (Intel Xeon).", "Together these used 3.3 vCPU-minutes."]}}